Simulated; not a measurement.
{"formula": "BaCa2Mg", "space_group": "I4/mmm", "property": "plasma frequency and Fermi velocity", "method": {"name": "r²SCAN", "program": "The DFT code and BoltzTraP2 26.3.1", "known_error": "In our tests on 28 metals, its plasma frequencies missed the measured ones by 13% in the median and were mostly too high, most of all in the magnets Fe and FeSn, at 1.7 and 2.6 times the measured."}, "notes": ["BoltzTraP2 interpolated the bands from 1066 irreducible k-points. The sums over the Fermi surface are at 300 K, without spin–orbit coupling. The plasma frequency is Drude's, unscreened. All electrons are taken to have one mean free path λ, which isn't calculated. Correlations that make electrons heavier are left out."], "caution": "The crystal's structure or ground state is in some doubt; see the notes after the results.", "structure": {"cell": {"a": 5.821, "c": 20.084}, "sites": [["Ba", "4e", 0, 0, 0.1445], ["Ca", "4c", 0, 0.5, 0], ["Ca", "4e", 0, 0, 0.3518], ["Mg", "4d", 0, 0.5, 0.25]], "relaxed_in": "r²SCAN", "starting_structure": "a calculated one from the Alexandria database"}, "values": {"plasma_frequency_eV": 2.26, "rms_fermi_velocity_1e5_m_per_s": 2.65, "resistivity_times_mean_free_path_1e-16_ohm_m2": 28.2, "lowest_plasma_frequency_eV": 2.17, "highest_plasma_frequency_eV": 2.42, "resistivity_times_mean_free_path_along_best_axis_1e-16_ohm_m2": 27.2, "resistivity_times_mean_free_path_along_worst_axis_1e-16_ohm_m2": 28.8}, "ground_state": {"method": "r²SCAN", "program": "dft", "energy_above_hull_meV_per_atom": 41, "magnetic_order": "none"}, "notes_on_the_results": {"notes": ["The plasma frequency is 2.17 eV in the ab plane and 2.42 along c, with a root mean square of 2.26. On their own k-mesh, these sums have 1.18 states per eV and atom at the Fermi level.", "The resistivity times λ is 28.8 × 10⁻¹⁶ Ω m² in the ab plane and 27.2 along c, with a harmonic mean of 28.2.", "The remaining notes are on the crystal's structure and ground state.", "Another structure of this formula, one from Alexandria in space group P4mm, lies 10 meV per atom below the crystal."]}, "run_times": {"this_property": ["r²SCAN single point with band energies (8 atoms, 147 k-points, bands at 30 k-points): 19 s on 4 vCPUs (Intel Xeon).", "r²SCAN single point with band energies, 8 runs (8 atoms, 147 k-points): from 10 s (bands at 161 k-points) to 37 s (bands at 1,066 k-points) on 16 vCPUs (Intel Xeon), summing to 2.6 min.", "BoltzTraP2, band interpolation and Boltzmann transport, 5 runs (8 atoms, 8 bands): from 2 s (30 irreducible k-points) to 8 s (1,066 irreducible k-points) on 4 vCPUs (AMD EPYC), summing to 18 s.", "Together these used 45 vCPU-minutes."]}}